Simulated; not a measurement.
{"formula": "Eu2SiO3Cl2", "space_group": "I4/m", "property": "orbital make-up of the electronic states", "method": {"name": "r²SCAN, with Löwdin's projections of the states", "program": "our DFT code", "known_error": "In our tests on 61 crystals, our DFT code and VASP agreed within 0.05 eV on a centre and 1 point on a share nine times in ten, but another choice of orbitals often changes a share by 10 to 60% of itself, and typically moves a centre by 0.1 eV, or by 0.3 for an early metal's d and 0.7 for a metal's p."}, "notes": ["Our DFT code projects the states on free atoms' orbitals, made orthogonal by Löwdin's method, and our own script averages over energy, so counts and shares are approximate.", "A shell's centre is the mean energy of the middle 80% of its filled states, over all its element's atoms, and its marks are the means around their 10% and 90% points. Its count includes its share of the bonds, so a formally empty shell has one too.", "Energies are from the valence-band top, and states are counted down to −12 eV. A shell may have gaps between its marks, so its centre is a mean and needn't be a level. Weight in a distant band can pull a mark far out, and the centre too.", "The shares of the highest filled and the lowest empty state are means over any states that are degenerate with them. Those within 0.3 eV can differ, since a flatter band nearby can outweigh that state.", "The d shell of Eu is wide enough to take in part of the neighbours' states, so its weight in the filled states can be too high.", "These states are calculated without spin–orbit coupling, which would split Eu 4f.", "The remaining notes are on the crystal's structure and ground state.", "r²SCAN can make the volume of a compound of divalent Eu 5% too small.", "r²SCAN puts europium's filled 4f states too high, so the real gap may be much wider than r²SCAN's.", "r²SCAN can choose the wrong magnetic order, or give one to a crystal that really has none."], "caution": "Some of these results are doubtful; see the notes after them.", "structure": {"cell": {"a": 11.147, "c": 9.49}, "sites": [["Eu", "16i", 0.082, 0.2503, 0.2274], ["Si", "8h", 0.3171, 0.4042, 0], ["O", "8h", 0.3357, 0.5512, 0], ["O", "16i", 0.1282, 0.7542, 0.353], ["Cl", "4d", 0, 0.5, 0.25], ["Cl", "4e", 0, 0, 0.204], ["Cl", "8h", 0.1012, 0.7491, 0]], "relaxed_in": "r²SCAN", "starting_structure": "a measured one from the Crystallography Open Database"}, "values": {"filled_shells": {"Eu 5d": {"electrons_per_atom": 0.8, "centre_eV": -6.28, "lower_mark_eV": -8.2, "upper_mark_eV": -4.6}, "Eu 4f": {"electrons_per_atom": 7.0, "centre_eV": -0.15, "lower_mark_eV": -0.2, "upper_mark_eV": 0.0}, "Si 3p": {"electrons_per_atom": 0.8, "centre_eV": -8.2, "lower_mark_eV": -10.4, "upper_mark_eV": -6.1}, "O 2p": {"electrons_per_atom": 4.7, "centre_eV": -6.58, "lower_mark_eV": -8.7, "upper_mark_eV": -5.0}, "Cl 3p": {"electrons_per_atom": 5.4, "centre_eV": -5.69, "lower_mark_eV": -6.6, "upper_mark_eV": -4.9}}, "shares_within_0.3_eV_of_the_valence_band_top_percent": {"Eu 4f": 99}, "shares_within_0.3_eV_of_the_conduction_band_bottom_percent": {"Eu 5d": 30, "Eu 4f": 3, "O 2p": 3, "Cl 3p": 1, "the rest": 62}, "shares_of_the_highest_filled_state_percent": {"Eu 4f": 97, "O 2p": 2, "Eu 5d": 1}, "shares_of_the_lowest_empty_state_percent": {"Eu 5d": 23, "Eu 4f": 4, "O 2p": 2, "the rest": 71}, "other_spins_edge_below_the_valence_band_top_eV": 4.68, "other_spins_edge_above_the_conduction_band_bottom_eV": 0.4, "top_and_bottom_have_opposite_spins": false}, "ground_state": {"method": "r²SCAN", "program": "our DFT code", "energy_above_hull_meV_per_atom": 0, "magnetic_order": "ferromagnetic"}, "notes_on_the_results": {"notes": ["What a shell has below the lowest energy that is counted, as in the 2s bands of N, O and F, is left out, so its count can be short. That limit may run through a band here, so the marks and centres of Si 3p may depend on it.", "The rest of the states lies in shells that aren't named, such as most elements' outer s, or in no orbital, as between the atoms. At the conduction-band bottom it is so large that the named shells are a poor description. Most metals' empty p shells aren't projected on, so their neighbours' counts and shares take in part of that weight."]}, "run_times": {"this_property": ["Our DFT code, r²SCAN single point with density of states (32 atoms, 4×4×4 k-mesh, 8×8×8 k-mesh for the density of states, spin-polarised): 3.0 min on 16 vCPUs (AMD EPYC)."]}}